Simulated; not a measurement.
{"formula": "Ti2Si3", "space_group": "Fmmm", "property": "relaxed structure and formation energy", "method": {"name": "r²SCAN", "program": "dft", "known_error": "On alloys and other crystals with few anions or none in our tests, it missed measured formation enthalpies by 0.05 eV per atom and volumes by 1.5% on average. Its competing phases and elements may have used one too. Put on one zero, their energies agreed within 0.13 meV per atom in nine of ten, but about one magnetic run in fifty ended in another state."}, "notes": ["A learned potential took the relaxation's first steps, and DFT finished it. No distortion of lower symmetry was looked for, except any that an order of spins or orbitals brings, so the crystal may be unstable against one.", "The hull is built from a list of measured and predicted phases of these elements, in the same method. Most of those were relaxed by a learned potential and then loosely by DFT, which in a few left the potential's cell as it was.", "In our tests the cohesive energies of 22 transition metals missed by 0.4 eV per atom on average, and a compound carries its elements' errors in proportion.", "The states at the Fermi level are averaged over about 0.1 eV.", "A label such as Ti1 counts that element's sites, in the structure's order.", "The formation energy is relative to ω-Ti (lower in r²SCAN than its usual form) and diamond Si.", "The TiSi₂ in the mixture lies 23 meV per atom below its usual form, which is in space group Fddd (COD 1532210).", "Our list of phases has no other structure of this formula, so none was compared."], "values": {"formation_energy_eV_per_atom": -0.548, "energy_above_hull_meV_per_atom": 98, "cohesive_energy_eV_per_atom": 5.22, "band_gap_eV": 0.0, "states_at_fermi_level_per_eV_per_atom": 0.21, "unenhanced_sommerfeld_coefficient_mJ_per_K2_per_mol_of_atoms": 0.5, "density_g_per_cm3": 4.08, "volume_Å3_per_atom": 14.64, "magnetic_order": "none", "dimensions_of_bonding": 3, "is_polar": false, "nearest_neighbours_Å": {"Si–Si": 2.32, "Ti–Si": 2.58}, "neighbours": {"Ti1": "8 Si at 2.58 Å and 8 Ti (2 at 3.45, 4 at 3.47 and 2 at 3.53 Å)", "Ti2": "10 Si (4 at 2.65, 2 at 2.74 and 4 at 2.86 Å) and 7 Ti (1 at 3.12 and 6 at 3.47 Å)", "Si1": "2 Si at 2.37 Å and 6 Ti (4 at 2.58 and 2 at 2.74 Å)", "Si2": "3 Si (1 at 2.32, 1 at 2.37 and 1 at 2.69 Å) and 6 Ti (2 at 2.58, 2 at 2.65 and 2 at 2.86 Å)"}, "lowest_mixture_of_other_formulas": [{"formula": "TiSi2", "space_group": "Cmcm", "share_of_atoms": 0.6, "formation_energy_eV_per_atom": -0.547, "structure_is_from": "the Materials Project"}, {"formula": "TiSi", "space_group": "Pnma", "share_of_atoms": 0.4, "formation_energy_eV_per_atom": -0.796, "structure_is_from": "the Materials Project"}], "energy_above_that_mixture_meV_per_atom": 98}, "structure": {"cell": {"a": 6.894, "b": 7.053, "c": 12.04}, "sites": [["Ti", "8f", 0.25, 0.25, 0.25], ["Ti", "8h", 0, 0.2211, 0], ["Si", "8i", 0, 0, 0.187], ["Si", "16n", 0.1952, 0, 0.4037]], "relaxed_in": "r²SCAN", "before_relaxation": {"source": "a calculated one from the Alexandria database", "space_group": "Fmmm", "cell": {"a": 6.907, "b": 7.074, "c": 12.094}, "sites": [["Ti", "8f", 0.25, 0.25, 0.25], ["Ti", "8h", 0, 0.2206, 0], ["Si", "8i", 0, 0, 0.1872], ["Si", "16n", 0.1941, 0, 0.4035]]}}, "notes_on_the_results": {"notes": ["No lower state came from starting with parallel spins.", "It has no gap, as the valence and conduction bands overlap, by at least 0.51 eV."]}, "run_times": {"relaxation_and_ground_state": ["The learned potential PET-MAD, first guess at the structure, which DFT may not use (10 atoms): 11 s on 4 vCPUs (Intel Xeon).", "r²SCAN single point, 5 runs (10 atoms): from 5 s (75 k-points, spin-polarised) to 18 s (600 k-points) on 4 vCPUs, summing to 45 s.", "r²SCAN relaxation (10 atoms, 256 k-points, 6 steps): 9 s on 16 vCPUs (Intel Xeon).", "r²SCAN single point with band energies, 2 runs (10 atoms, 288 k-points): 5 s (bands at 27 k-points) and 29 s (bands at 251 k-points) on 4 vCPUs.", "r²SCAN single point with band energies, 2 runs (10 atoms, 288 k-points): 3 s (bands at 54 k-points) and 3 s (bands at 859 k-points) on one H100 GPU.", "Together these used 8.4 vCPU-minutes and 6 s of an H100."]}}